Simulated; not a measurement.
{"formula": "MoCrFe", "space_group": "R-3m", "property": "Bader charges", "method": {"name": "r²SCAN, with Bader's analysis of the density", "program": "our DFT code", "known_error": "In our tests on over 100 crystals, our DFT code's and VASP's mean charges of an element differed by 0.01 e in the median, and by about 0.3 e at most, in perchlorates, where our DFT code's match a calculation with all the electrons."}, "notes": ["Sites are numbered by element in the order of the structure's list, and are given only where an element's atoms differ by 0.05 e or more.", "A Bader charge is not an oxidation state: in a salt it's usually smaller, and in an alloy it also counts how the atoms share the space.", "Our own script averages the atoms' charges, and gives any maximum of the density on a bond between two like atoms of a non-metal or metalloid to those atoms.", "Electrons between the atoms, as in an electride, count as an atom's unless the density has a maximum there.", "The remaining notes are on the crystal's structure and ground state.", "r²SCAN puts the magnetic metals Cr, Fe and Co too low in energy beside many of their compounds, so one that has been made can seem unstable, most of all where that element is among its competing phases.", "r²SCAN can give a metal moments that are too large, or that the real one lacks, and can choose the wrong order."], "structure": {"cell": {"a": 4.768, "c": 35.314}, "sites": [["Mo", "6c", 0, 0, 0.2366], ["Mo", "6c", 0, 0, 0.32], ["Mo", "6c", 0, 0, 0.4586], ["Cr", "3a", 0, 0, 0], ["Cr", "6c", 0, 0, 0.1101], ["Cr", "9d", 0.5, 0, 0.5], ["Fe", "18h", 0.163, 0.837, 0.611]], "relaxed_in": "r²SCAN", "starting_structure": "a calculated one from the Alexandria database"}, "values": {"mean_charges_e": {"Mo": 0.21, "Cr": 0.08, "Fe": -0.29}, "charges_of_unlike_sites_e": {"Mo1": 0.21, "Mo2": 0.26, "Mo3": 0.17, "Cr1": 0.34, "Cr2": 0.14, "Cr3": -0.04}, "mean_basin_volumes_Å3": {"Mo": 15.6, "Cr": 11.2, "Fe": 11.8}}, "ground_state": {"method": "r²SCAN", "program": "our DFT code", "energy_above_hull_meV_per_atom": 230, "magnetic_order": "ferrimagnetic"}, "run_times": {"this_property": ["Our DFT code, r²SCAN single point with Bader charges (18 atoms, 512 k-points, spin-polarised): 2.6 min on 16 vCPUs (Intel Xeon)."]}}